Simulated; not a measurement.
{"formula": "Sc3Mg3IrGe2", "space_group": "P-62m", "property": "electric field gradients and quadrupole couplings", "method": {"name": "r²SCAN", "program": "dft", "known_error": "These runs use's own PAW data, which differ from the ground state's."}, "notes": ["The gradients are for atoms at rest. Vzz is the tensor's principal value of largest size. A coupling is the size of eQVzz/h, for the isotope's tabulated quadrupole moment Q (Stone, IAEA, INDC(NDS)-0833, 2021).", "Spin–orbit coupling is left out, which can move the gradients at and beside Ir. In our tests it moved some heavy elements' by next to nothing, and Bi's in Bi₂Se₃ by over half."], "caution": "Some of these results are doubtful; see the notes after them.", "structure": {"cell": {"a": 6.957, "c": 4.093}, "sites": [["Sc", "3f", 0.4083, 0, 0], ["Mg", "3g", 0.7567, 0, 0.5], ["Ir", "1a", 0, 0, 0], ["Ge", "2d", "1/3", "2/3", 0.5]], "relaxed_in": "r²SCAN", "starting_structure": "a guess, made by putting other elements into another crystal's structure, and relaxing or resizing it with learned potentials"}, "values": {"sites": {"Sc": {"Vzz_1e21_V_per_m2": 0.99, "asymmetry": 0.75, "isotope": "45Sc", "quadrupole_coupling_size_MHz": 5.25, "highest_NQR_line_MHz": 1.06}, "Mg": {"Vzz_1e21_V_per_m2": 1.04, "asymmetry": 0.47, "isotope": "25Mg", "quadrupole_coupling_size_MHz": 5.02, "highest_NQR_line_MHz": 1.45}, "Ir": {"Vzz_1e21_V_per_m2": 14.3, "asymmetry": 0.0, "Vzz_axis": "along c", "isotope": "191Ir", "quadrupole_coupling_size_MHz": 282, "highest_NQR_line_MHz": 141}, "Ge": {"Vzz_1e21_V_per_m2": -2.74, "asymmetry": 0.0, "isotope": "73Ge", "quadrupole_coupling_size_MHz": 13.0, "highest_NQR_line_MHz": 2.17}}}, "ground_state": {"method": "r²SCAN", "program": "dft", "energy_above_hull_meV_per_atom": 0, "magnetic_order": "none"}, "notes_on_the_results": {"notes": ["By Löwdin's projections in the DFT code, Ir's d orbitals hold 8.56 electrons, and dxy + dx²−y² − (dxz + dyz)/2 − dz² is −0.12, with z along the axis of Vzz. These counts move charge from anions to cations, so they compare only between sites with like neighbours, and to about 0.03 electron. A positive imbalance makes Vzz more positive, but uneven p orbitals, which aren't counted, often outweigh it.", "The gradient at Ir is less sure than the known error says.", "At Sc, Mg and Ge, a coarser mesh of k-points may change the gradient by up to a quarter, or by 0.04 × 10²¹ V/m² where it is small."]}, "run_times": {"this_property": ["r²SCAN single point with electric field gradients (9 atoms, 2,880 k-points): 2.0 min on 4 vCPUs (Intel Xeon).", "r²SCAN single point with electric field gradients on a coarser k-mesh as a check (9 atoms, 1,296 k-points): 74 s on 4 vCPUs (Intel Xeon).", "r²SCAN single point (9 atoms, 588 k-points): 29 s on 4 vCPUs (AMD EPYC).", "Together these used 15 vCPU-minutes."]}}